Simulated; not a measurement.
{"material": "amorphous Ge₄₉In₁₄Se₃₇", "family": "infrared chalcogenide glasses", "design": {"base": "Ge", "second": "Se", "second_percent": 37, "third": "In", "third_percent": 14, "fourth": null, "fourth_percent": 0}, "nominal_atomic_percent": {"Ge": 49.0, "In": 14.0, "Se": 37.0}, "method": "A learned potential (a NEP) cooled 6 melts of about 100 atoms (starting temperature 1200 K) at 0.7 K/ps, under 0.3 GPa, and another, PET-MAD, annealed them. r²SCAN+rVV10 then relaxed each glass's atoms and volume at 0 K. The melts were cooled under a load, which was chosen to bring six trial glasses near their measured densities. So fast a quench leaves more disorder than a real glass has, and the composition may really crystallise or unmix. The cells were relaxed in r²SCAN+rVV10 at one k-point, without spin, first by VASP and then more tightly by our DFT code, which moved a cell's atoms by up to 0.76 Å. The density, the neighbours, the spectrum and HSE06's levels are our DFT code's, of the cells as it left them. The moduli, the formation energy and any dielectric constant are VASP's, of the cells as VASP had left them. A cell counts as relaxed if no force is over 0.15 eV/Å. A learned potential proposes how the ions follow a strain or a field, and directions in which it slides are pinned. That can leave one cell's modulus a fifth too high. The moduli are Voigt's averages, an upper bound. Neighbours are counted within 0.4 Å of the sum of their covalent radii but not across four-membered rings, and their means are over the atoms. The mean bond length averages each kind of bond's median. The formation energy is from the elements' crystals and molecules, whose runs had their own cutoff and k-meshes, with no correction. The electrons' responses are plain r²SCAN's. The spectrum is our DFT code's, of independent electrons on a 2×2×2 mesh, with the empty bands raised by HSE06's shift. Tauc's line is fitted where α is 100,000 to 400,000 per cm. The index is at 1550 nm, from that spectrum alone. The index leaves out the defects' absorption, below the Tauc gap or under 0.25 eV in r²SCAN. A nearly gapless cell's index can be a fifth from the others'. In plain r²SCAN the mean gap of the cells is 0.54 eV at Γ, but 0.22 eV on the spectrum's mesh, so a gap at Γ can overstate a cell's band gap.", "check_against_measurements": {"summary": "Against measurements on chalcogenide films and glasses, this method's mean error, and its root-mean-square error in a change, were: density 3% low and 4% (32 cases, and 1 with no value); Young's modulus 14% low and 20% (32 cases); index 7% high and 11% (18 cases); dielectric constant κ 4% high and 24% (8 cases, and 2 with no value); Tauc gap 22% low and 29% (27 cases). Over amorphous materials of all sorts, they were 1% high and 2% for 50 bond lengths, and 1% high and 13% for 53 coordination numbers. Between like materials the Tauc gap did no better than predicting no change. There were too few cases to judge dielectric constant κ. No formation energy or thermal conductivity was compared. The check didn't have our DFT code's relaxation, spectra and levels, so the errors with those are untested.", "properties": {"density": {"bar": "met", "least_change_taken_as_resolved": "10%"}, "Young's modulus": {"bar": "missed, with an error in a change of 20%, against a bar of 13% and 44% for predicting no change", "least_change_taken_as_resolved": "22%"}, "refractive index": {"bar": "missed, with an error in a change of 11%, against a bar of 3.5% and 22% for predicting no change", "least_change_taken_as_resolved": "13%"}, "mean bond length": {"bar": "missed, with an error in a change of 2.7% among films, against a bar of 2% and 22% for predicting no change", "least_change_taken_as_resolved": "4%"}, "mean coordination number": {"bar": "missed, with an error in a change of 13% (15% among films), against a bar of 10% and 69% for predicting no change", "least_change_taken_as_resolved": "17%"}}, "failed": {"Tauc gap, between like materials": "an error in a change of 29%, against a bar of 9% and 24% for predicting no change"}}, "density_g_per_cm3": {"mean": 5.215, "standard_error": 0.011, "cells": 6}, "youngs_modulus_gpa": null, "refractive_index": {"mean": 4.124, "standard_error": 0.089, "cells": 6}, "static_dielectric_constant": {"mean": 22.301, "standard_error": 0.188, "cells": 2}, "tauc_gap_ev": {"mean": 0.474, "standard_error": 0.089, "cells": 6}, "mean_coordination": {"mean": 3.48, "standard_error": 0.048, "cells": 6}, "mean_bond_length_angstrom": {"mean": 2.551, "standard_error": 0.006, "cells": 6}, "formation_energy_ev_per_atom": {"mean": -0.141, "standard_error": 0.003, "cells": 6}, "reuss_lower_bound_on_youngs_modulus_gpa": null, "neighbours": {"Ge": {"Ge": {"number": 2.503, "median_distance_angstrom": 2.489}, "In": {"number": 0.231, "median_distance_angstrom": 2.715}, "Se": {"number": 1.17, "median_distance_angstrom": 2.447}}, "In": {"Ge": {"number": 0.81, "median_distance_angstrom": 2.715}, "In": {"number": 0.214, "median_distance_angstrom": 2.91}, "Se": {"number": 3.036, "median_distance_angstrom": 2.727}}, "Se": {"Ge": {"number": 1.55, "median_distance_angstrom": 2.447}, "In": {"number": 1.149, "median_distance_angstrom": 2.727}}}, "spectrum": {"note": "Near and below the gap it includes the defect states that so fast a quench leaves. There one cell's transition can dominate, and so coarse a mesh can exaggerate it. Points that those lowest transitions dominate are left out.", "photon_energy_ev": [1.0, 1.5, 2.0, 2.5, 3.0, 3.5], "epsilon_2": [6.589, 8.555, 9.76, 11.089, 12.132, 12.946]}, "each_cells_hse06_gap_between_levels_at_gamma_ev": [0.679, 0.805, 0.63, 1.119, 0.637, 0.625], "hse06_shift_of_the_spectrum_ev": 0.277, "each_cells_refractive_index": [4.074, 4.309, 3.851, 4.041, 4.13, 4.431], "notes_on_the_results": {"why_null": "Values of youngs_modulus_gpa and reuss_lower_bound_on_youngs_modulus_gpa that aren't known to be sound are left out.", "remarks": ["Cell 2 gave no response to a field. As VASP had left it, its gap in r²SCAN is under 0.25 eV on the spectrum's finer mesh, which is too narrow for a finite field, and its response is left out.", "Cell 3 gave no response to a field. The electrons didn't reach self-consistency.", "HSE06's highest filled and lowest empty levels at Γ may be a defect's.", "HSE06's shift is how much further apart it puts the six levels on each side of the gap, on average, than r²SCAN does.", "Tauc's line is fitted to the cells' mean r²SCAN spectrum of independent electrons, raised by HSE06's shift, where α is 100,000 to 400,000 cm⁻¹.", "The cells that have a spectrum have a mean density of 5.215 g/cm³.", "These cells' mean spectrum absorbs at the index's wavelength (α is about 70,000 cm⁻¹), so that figure is the real part."]}, "run_times": ["melt and quench on a learned NEP in LAMMPS, and an anneal on PET-MAD-S 1.6, 6 runs (100 atoms): 802 to 898 s each on 4 vCPUs (Intel Xeon).", "r²SCAN+rVV10 relaxation in our DFT code, 6 runs (100 atoms): 88 to 205 s each on 8 vCPUs (AMD EPYC, Intel Xeon).", "r²SCAN optical spectrum and HSE06 levels in our DFT code, 6 runs (100 atoms): 96 to 187 s each on 16 vCPUs (AMD EPYC)."]}